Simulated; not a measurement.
{"material": "amorphous SiO₂/largely crystalline HfO₂ with an oxide layer of 75% Dy and 25% Ca", "family": "dipole layers between amorphous silica and largely crystalline hafnia", "design": {"dopant": "Ca", "codopant": "Dy", "share": 75}, "added_cations_1e14_per_cm2": {"Ca": 1.81, "Dy": 5.44}, "method": "Learned potentials made this structure. NEP89 quenched the two films, and PET-MAD relaxed them, and then, with every mass set to 25 u, melted the middle of the stack at 5000 K, held it at 3200 K for 4.5 ps, cooled it to 1400 K in 9 ps and then to 100 K, and relaxed it. r²SCAN in our DFT code at 500 eV (PAW, Γ point, dipole correction) then relaxed it for up to 12 steps, towards 0.12 eV/Å. Atoms tagged 0 stayed where the potentials put them, and those tagged 2 moved as one body. The undoped stacks' and crystalline oxides' values were calculated beforehand in our DFT code, with the same PAW files. A threshold shift is the vacuum step of a blank, which is the same stack with a layer of HfO₂, less this stack's. The learned potential is poor for open 4f shells, so it melted Y in place of Dy, and only the DFT relaxation tells the two apart. There Dy is trivalent, with its 4f electrons held in the core, so their levels are left out of the gap.", "check_against_measurements": "This method missed its check: for six elements, differences between mean shifts were 0.32 V off, where 0.25 was allowed and predicting no change gives 0.44. That supports a large change's direction, and not its size. The other quantities are unchecked. No measured shift was compared for Ca. Measured with Dy alone, in other stacks: about −0.25 V from a 1 nm cap, of which an unknown share reached the interface (Van Elshocht et al., Journal of Vacuum Science and Technology B 27, 209, 2009).", "limits": "There is no silicon channel, gate metal or fixed charge, and the layer was put at the interface by hand. The potentials have no explicit long-range electrostatics. PET-MAD's energies favour large dipoles more than r²SCAN's do, so it probably exaggerates differences between layers. The slab's free faces can set its gap. The melt's height is fixed by an assumed volume for each oxide, which the added thickness mostly repeats.", "note": "This is one small glass. Its step scatters from glass to glass by 0.6 to 1.2 V, depending on the layer, so only the mean of many is a prediction. A state's shares are as our DFT code divides it among the atoms, and another division would give other shares.", "caution": "Some of these results are doubtful; see the notes after them.", "zero_of_the_shifts": "The blank only adds HfO₂ to HfO₂, which should shift nothing, yet its vacuum step lies 0.26 ± 0.05 V from that of the stack with no layer, for an unknown cause. So the zero of these shifts is unsure by about that much, and those from the blank were mostly more negative than the measured ones.", "threshold_shift_of_all_cells_V": {"mean": -0.595, "standard_error": 0.078, "cells": 128, "mean_from_the_stack_with_no_layer": -0.33}, "r2SCAN": {"vacuum_step_hafnia_less_silica_eV": -0.937, "slab_gap_eV": 3.609, "highest_filled_state_shares": {"Si": 0.0, "O": 0.95, "Hf": 0.05, "Dy": 0.0, "Ca": 0.0}, "lowest_empty_state_shares": {"Si": 0.0, "O": 0.43, "Hf": 0.57, "Dy": 0.0, "Ca": 0.0}, "threshold_shift_V": -0.224, "largest_force_left_eV_per_angstrom": 0.107, "dopants": {"Ca": {"effective_coordination_number": 4.85, "oxygen_bond_angstrom": 2.332, "share_of_its_oxygens_on_Si": 0.2, "share_of_its_oxygens_on_Hf": 0.8}, "Dy": {"effective_coordination_number": 4.76, "oxygen_bond_angstrom": 2.236, "share_of_its_oxygens_on_Si": 0.38, "share_of_its_oxygens_on_Hf": 0.75}}, "Si_O_Si_bridges": 44, "oxygens_on_one_Si": 9, "O_O_bonds": 0}, "structure_from_the_learned_potentials": {"cell_angstrom": [10.5, 10.5, 29.0], "elements": "Si Si O O Si O Si O Si Si O O O O O O Si O O Si O O Si O O O O O Si O O O O Si O O Si Si O O Si O Si Si O O Si Si O O O O O O Si O O O O O O O Si O O Si O Si Si O O Si O O O O O O Hf O Hf O O O Hf O O O O O O O Hf O O Hf O O O Hf O Hf Hf Hf Hf O Hf O Hf Hf O Hf O O O O O Hf O O Hf Hf O O Hf Hf O O O O O O O O O Hf Hf O O O Hf O Hf Hf O O Dy Dy Ca Dy O O Dy O O Dy O Ca O O Dy O O", "tags": "0101000011100001110111100100111111100110000111000101011000111001111011102221111221112111112212221111212212212112212121122121211112111222112111121111111111111111111", "positions_angstrom": [[4.026, 0.804, 6.028], [8.222, 2.084, 12.122], [7.85, 9.579, 5.182], [7.898, 6.564, 9.869], [6.425, 9.243, 5.94], [7.815, 1.216, 8.396], [9.622, 6.257, 5.857], [5.628, 2.714, 8.675], [4.796, 8.36, 11.929], [2.876, 2.428, 10.584], [1.948, 2.888, 11.838], [0.784, 2.546, 5.337], [5.471, 4.987, 5.388], [0.204, 5.222, 5.157], [9.85, 6.064, 7.476], [3.474, 8.192, 11.055], [7.178, 2.508, 9.192], [2.281, 9.775, 9.32], [6.724, 6.075, 7.449], [7.137, 5.485, 8.912], [10.345, 5.153, 9.905], [3.643, 3.775, 10.126], [1.957, 4.133, 12.88], [9.876, 7.841, 5.51], [8.093, 5.905, 5.348], [4.883, 9.865, 12.603], [2.8, 4.302, 5.276], [1.184, 4.244, 7.35], [7.666, 7.326, 11.305], [7.213, 2.31, 10.821], [1.805, 6.048, 9.046], [2.055, 1.912, 9.293], [8.889, 3.474, 12.543], [4.728, 4.043, 8.964], [5.685, 5.184, 9.624], [3.598, 0.368, 7.562], [8.024, 10.09, 8.306], [1.097, 6.091, 10.533], [6.185, 7.985, 11.2], [4.524, 2.376, 5.872], [1.084, 0.961, 5.64], [5.212, 10.276, 5.556], [9.383, 9.387, 5.752], [9.268, 9.804, 11.026], [1.285, 5.386, 12.029], [3.87, 1.282, 11.124], [1.238, 4.073, 5.738], [2.177, 0.593, 8.35], [4.113, 4.438, 7.529], [3.313, 1.229, 13.737], [6.049, 7.687, 5.541], [4.825, 7.45, 13.33], [2.629, 0.649, 5.16], [8.227, 9.587, 9.787], [8.483, 0.932, 14.813], [6.734, 9.429, 7.542], [9.28, 9.691, 7.357], [1.032, 0.646, 7.228], [7.856, 3.99, 8.818], [3.363, 4.713, 13.461], [1.103, 7.606, 11.012], [10.432, 10.447, 5.059], [4.257, 4.004, 5.972], [9.863, 0.117, 14.488], [7.71, 6.221, 12.517], [1.837, 9.104, 10.758], [0.282, 9.782, 10.627], [0.467, 5.274, 8.37], [3.581, 0.365, 12.45], [8.741, 8.455, 11.847], [2.224, 9.963, 12.171], [6.55, 6.152, 5.855], [5.299, 9.708, 23.129], [7.764, 8.289, 21.787], [2.749, 9.832, 23.242], [2.73, 2.642, 15.898], [3.195, 6.294, 15.839], [0.003, 1.129, 21.225], [2.74, 2.7, 18.067], [10.272, 9.859, 23.285], [9.6, 1.285, 22.932], [3.483, 8.422, 18.152], [8.663, 0.099, 19.464], [7.093, 4.665, 17.706], [9.368, 4.622, 22.8], [1.261, 6.736, 19.465], [0.872, 7.836, 17.161], [0.977, 1.624, 17.282], [3.796, 0.965, 18.156], [10.25, 4.729, 21.017], [2.86, 6.489, 23.17], [7.789, 4.437, 21.616], [5.419, 1.454, 19.234], [0.364, 2.948, 23.079], [8.233, 6.315, 23.26], [6.52, 9.893, 21.559], [9.502, 5.493, 18.143], [1.049, 9.904, 19.498], [5.181, 4.978, 21.175], [2.455, 6.576, 17.767], [5.328, 1.233, 21.324], [5.194, 8.017, 18.912], [4.004, 8.171, 22.681], [1.694, 2.944, 21.553], [8.062, 6.379, 16.873], [2.516, 8.198, 21.266], [1.405, 9.895, 21.636], [9.873, 9.95, 17.371], [4.056, 0.985, 22.933], [10.343, 1.12, 18.998], [5.48, 3.799, 14.781], [9.426, 7.964, 22.837], [0.173, 6.375, 23.141], [5.248, 8.079, 21.0], [2.594, 4.736, 21.326], [1.344, 2.607, 19.573], [5.581, 1.675, 23.941], [5.402, 4.565, 19.139], [1.932, 4.593, 17.46], [8.451, 2.895, 23.641], [6.73, 6.263, 21.743], [8.465, 4.404, 19.509], [7.839, 0.805, 22.211], [4.085, 3.058, 19.633], [4.123, 4.872, 22.835], [7.794, 9.918, 17.789], [8.507, 8.001, 15.661], [10.437, 8.146, 21.173], [0.304, 7.25, 14.25], [3.28, 2.949, 23.004], [7.476, 10.427, 15.622], [4.276, 6.18, 18.715], [6.08, 9.922, 19.502], [5.352, 6.701, 23.117], [2.534, 1.08, 21.412], [1.487, 6.399, 21.572], [3.682, 4.307, 15.586], [9.295, 2.854, 18.582], [5.812, 4.228, 23.621], [6.268, 8.427, 17.233], [10.416, 8.774, 15.461], [6.95, 6.094, 19.71], [10.396, 8.241, 18.942], [6.641, 2.742, 22.702], [8.511, 7.941, 18.39], [0.928, 3.825, 14.101], [5.835, 5.451, 13.464], [9.656, 5.333, 13.518], [2.256, 10.032, 17.428], [1.446, 1.281, 14.717], [4.655, 3.731, 17.312], [7.58, 1.447, 13.527], [10.345, 3.81, 16.839], [8.835, 2.254, 15.711], [9.036, 5.114, 15.585], [6.761, 2.992, 16.349], [6.667, 1.234, 17.675], [2.482, 7.444, 13.925], [6.514, 6.342, 15.327], [1.751, 9.654, 15.253], [6.441, 8.464, 15.028], [9.091, 0.778, 11.664], [6.743, 3.075, 19.739]]}, "structure_after_r2SCAN": {"cell_angstrom": [10.5, 10.5, 29.0], "elements": "Si Si O O Si O Si O Si Si O O O O O O Si O O Si O O Si O O O O O Si O O O O Si O O Si Si O O Si O Si Si O O Si Si O O O O O O Si O O O O O O O Si O O Si O Si Si O O Si O O O O O O Hf O Hf O O O Hf O O O O O O O Hf O O Hf O O O Hf O Hf Hf Hf Hf O Hf O Hf Hf O Hf O O O O O Hf O O Hf Hf O O Hf Hf O O O O O O O O O Hf Hf O O O Hf O Hf Hf O O Dy Dy Ca Dy O O Dy O O Dy O Ca O O Dy O O", "tags": "0101000011100001110111100100111111100110000111000101011000111001111011102221111221112111112212221111212212212112212121122121211112111222112111121111111111111111111", "positions_angstrom": [[4.026, 0.804, 6.028], [7.961, 1.89, 12.103], [7.85, 9.579, 5.182], [7.842, 6.525, 9.886], [6.425, 9.243, 5.94], [7.815, 1.216, 8.396], [9.622, 6.257, 5.857], [5.628, 2.714, 8.675], [4.552, 8.177, 11.824], [2.852, 2.376, 10.59], [1.744, 2.771, 11.71], [0.784, 2.546, 5.337], [5.471, 4.987, 5.388], [0.204, 5.222, 5.157], [9.85, 6.064, 7.476], [3.274, 8.205, 10.888], [7.157, 2.489, 9.174], [2.133, 9.792, 9.306], [6.724, 6.075, 7.449], [7.1, 5.461, 8.908], [10.313, 5.11, 9.874], [3.655, 3.721, 10.171], [1.711, 4.033, 12.722], [9.876, 7.841, 5.51], [8.093, 5.905, 5.348], [4.695, 9.624, 12.626], [2.8, 4.302, 5.276], [1.184, 4.244, 7.35], [7.448, 7.221, 11.317], [7.06, 2.208, 10.772], [1.758, 6.102, 9.038], [2.101, 1.925, 9.247], [8.611, 3.249, 12.603], [4.704, 4.015, 8.968], [5.645, 5.17, 9.614], [3.598, 0.368, 7.562], [8.024, 10.09, 8.306], [1.01, 6.112, 10.501], [5.975, 7.886, 11.124], [4.524, 2.376, 5.872], [1.084, 0.961, 5.64], [5.212, 10.276, 5.556], [9.383, 9.387, 5.752], [9.108, 9.688, 11.044], [1.276, 5.391, 11.932], [3.816, 1.238, 11.214], [1.238, 4.073, 5.738], [2.177, 0.593, 8.35], [4.113, 4.438, 7.529], [3.195, 0.978, 13.834], [6.049, 7.687, 5.541], [4.448, 7.147, 13.121], [2.629, 0.649, 5.16], [8.122, 9.524, 9.769], [7.987, 0.594, 14.671], [6.734, 9.429, 7.542], [9.28, 9.691, 7.357], [1.032, 0.646, 7.228], [7.836, 3.972, 8.836], [3.166, 4.433, 13.297], [0.936, 7.605, 11.027], [10.432, 10.447, 5.059], [4.257, 4.004, 5.972], [9.389, -0.192, 14.359], [7.36, 6.087, 12.488], [1.688, 9.087, 10.724], [0.125, 9.741, 10.634], [0.467, 5.274, 8.37], [3.494, 0.242, 12.478], [8.524, 8.355, 11.853], [2.065, 9.959, 12.145], [6.55, 6.152, 5.855], [4.496, 9.185, 22.925], [6.962, 7.766, 21.582], [1.946, 9.309, 23.038], [1.975, 2.295, 15.7], [2.575, 5.842, 15.681], [-0.79, 0.634, 21.018], [2.015, 2.235, 17.864], [9.469, 9.336, 23.081], [8.798, 0.762, 22.728], [2.817, 7.943, 18.008], [7.911, -0.34, 19.251], [6.44, 4.232, 17.485], [8.565, 4.1, 22.595], [0.542, 6.237, 19.256], [0.214, 7.422, 16.972], [0.32, 1.126, 17.114], [3.09, 0.502, 17.913], [9.455, 4.222, 20.814], [2.058, 5.966, 22.966], [6.986, 3.914, 21.411], [4.68, 0.943, 19.018], [-0.439, 2.425, 22.874], [7.431, 5.792, 23.056], [5.718, 9.37, 21.355], [8.817, 5.044, 18.021], [0.294, 9.387, 19.326], [4.396, 4.445, 20.966], [1.778, 6.116, 17.587], [4.526, 0.71, 21.119], [4.546, 7.51, 18.694], [3.201, 7.648, 22.476], [0.891, 2.421, 21.349], [7.446, 5.941, 16.667], [1.714, 7.675, 21.062], [0.602, 9.372, 21.432], [9.193, 9.515, 17.195], [3.253, 0.462, 22.729], [9.619, 0.631, 18.786], [4.994, 3.442, 14.682], [8.623, 7.441, 22.633], [-0.629, 5.852, 22.937], [4.438, 7.578, 20.784], [1.791, 4.213, 21.121], [0.598, 2.127, 19.368], [4.778, 1.152, 23.736], [4.663, 4.067, 18.932], [1.256, 4.151, 17.342], [7.648, 2.372, 23.437], [5.927, 5.74, 21.538], [7.743, 3.918, 19.306], [7.037, 0.282, 22.007], [3.353, 2.563, 19.425], [3.32, 4.349, 22.63], [7.11, 9.467, 17.576], [7.954, 7.602, 15.468], [9.629, 7.601, 20.956], [-0.152, 7.004, 14.068], [2.477, 2.426, 22.799], [6.954, 10.055, 15.392], [3.588, 5.687, 18.47], [5.347, 9.419, 19.308], [4.549, 6.178, 22.912], [1.731, 0.557, 21.207], [0.684, 5.876, 21.367], [3.107, 3.884, 15.386], [8.581, 2.382, 18.39], [5.009, 3.705, 23.416], [5.568, 8.049, 16.98], [9.823, 8.441, 15.305], [6.162, 5.637, 19.508], [9.687, 7.714, 18.754], [5.838, 2.219, 22.497], [7.796, 7.473, 18.174], [0.667, 3.831, 13.916], [5.425, 5.067, 13.33], [9.284, 5.139, 13.466], [1.57, 9.553, 17.326], [1.112, 0.786, 14.41], [3.987, 3.216, 17.112], [7.162, 1.178, 13.366], [9.709, 3.355, 16.716], [8.247, 1.884, 15.624], [8.564, 4.776, 15.434], [6.128, 2.488, 16.227], [5.916, 0.694, 17.458], [2.028, 7.202, 13.856], [5.956, 5.977, 15.167], [1.266, 9.239, 15.089], [5.905, 8.121, 14.81], [8.934, 0.658, 11.692], [6.009, 2.574, 19.462]]}, "notes_on_the_results": {"known_limit": "Where our DFT code holds a lanthanide's 4f shell in the core, it uses pslibrary's PAW files with an added f projector. That projector was set by agreement with VASP, so a repeat in VASP isn't wholly independent. "}, "run_times": ["melt and quench of 2 cells with the learned potential PET-MAD, 64 runs (163 atoms): 2,611 to 8,496 s each on 4 vCPUs (AMD EPYC, Intel Xeon).", "r²SCAN relaxation in our DFT code, 128 runs (163 atoms): 133 to 1,072 s each on 16 vCPUs (AMD EPYC, Intel Xeon).", "HSE06 single point in our DFT code, 4 runs (163 atoms): 507 to 1,267 s each on 16 vCPUs (AMD EPYC, Intel Xeon)."]}